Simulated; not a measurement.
{"material": "amorphous Mg₀.₆P₀.₄O₁.₆ on Si", "family": "amorphous insulators on silicon, germanium and other cubic channels", "design": {"channel": "Si", "host": "Mg", "guest": "P", "share": 0.4, "nitrogen": 0}, "what": "one periodic stack of amorphous Mg₀.₆P₀.₄O₁.₆ and Si(001), with two interfaces", "formula": "Mg30O96P20Si88", "method": "A stack is periodic, with two abrupt interfaces on Si(001), and has no native oxide, interlayer, hydrogen or fixed charge. The insulator has just enough extra anions to take the electrons of the faces' cut bonds. The insulator was melted and quenched between the faces by the learned potential PET-MAD, with every mass set to 25 u, under restraints that keep the channel whole, its back bonds free of anions, the anions apart and the film unpolarised. Then r²SCAN relaxed it for up to about eight steps at one k-point, with the channel's inner planes held, and lined up the two sides by the potentials at their atoms. The insulator's edges are medians over 6 cells of the glass alone, which PET-MAD quenched and r²SCAN relaxed. They are from PBE0 with 1/ε∞ of exact exchange, in one snapshot of PET-MAD's zero-point and 300 K vibrations. The channel's edges are HSE06's at r²SCAN's lattice, with the valence edge raised as spin–orbit coupling raises r²SCAN's. The code is our DFT code, but for the channel's lattice and spin–orbit shift and the glass's ε∞, which are VASP's.", "check_against_measurements": {"summary": "This method failed its check, against internal photoemission from one group on 12 channels and photoemission from seven groups on silicon. Between channels, a change in the insulator's conduction edge over the channel's valence edge was 0.68 eV off (root mean square), where 0.5 was allowed and predicting no change gives 0.70. A change of insulator was 0.69 eV off for electrons, against 0.64, and 0.87 for holes, against 0.92. Without silica, both were about twice as far off as predicting no change. Against internal photoemission, the conduction edges of insulators other than silica lay 0.5 eV too low on silicon, on average, and 0.5 eV too high on germanium. Barriers for holes were 0.7 eV too high on average, and Al₂O₃'s and HfO₂'s on silicon 0.9 to 2.3 eV too high. Nine of the alloy channels weren't compared, SiGe among them. The channel's gap, which the barrier for electrons subtracts, is unchecked, as are the density, the permittivity and the bonds.", "properties": {}}, "caveats": ["The potential feels no long-range field, and it sets where the ions near the interface end up, and so the interface's dipole. Melting eight pairs again in r²SCAN moved their mean barriers by up to 0.7 eV, and the standard errors leave that out.", "A stack has a gap if r²SCAN gives it over 0.3 eV at its one k-point. The others are averaged in, and the mean is unsound if they are the majority.", "By our own rule, a cell is partly crystallised if its cations' strongest Bragg peak is over half a perfect crystal's. Glassy ones have 0.15 to 0.4 of it, and some lie between.", "The hybrid's gaps of these glasses can miss those of real films by about 2 eV either way. Silica's is 9.9 eV against a measured 8.9 (Afanas'ev and Stesmans, 2000)."], "against_photoemission": "This very pair wasn't compared. In the check's MgO on Si, the insulator's conduction edge over the channel's valence edge is 0.80 eV below one group's measured value, and the barrier for holes is 0.31 eV above what follows from that group's gap of the insulator. This design may miss by another amount.", "this_stack": {"electron_barrier_ev": 2.682, "hole_barrier_ev": 4.599, "r2scan_gap_at_one_k_point_ev": 1.249}, "mean_of_all_stacks": {"electron_barrier_ev": 3.05, "hole_barrier_ev": 4.231, "percent_with_a_gap": 60.0}, "partly_crystallised": false, "strongest_bragg_peak_of_the_cations": 0.202, "mean_atom_of_the_channel_faces": {"bonds_to_insulator_anions": 2.0, "bonds_to_insulator_cations": 0.0, "bonds_along_the_face": 0.0, "share_with_under_four_bonds": 0.0}, "largest_force_left_ev_angstrom": 0.095, "quench_ps": 13.8, "structure_from_learned_potential": {"lattice_angstrom": [[10.88, 0.0, 0.0], [0.0, 10.88, 0.0], [0.0, 0.0, 32.223]], "sites_fractional": [["Si", 0.9795, 0.0056, 0.419], ["Si", 0.2682, 0.2791, 0.4244], ["Si", 0.9854, 0.477, 0.4146], ["Si", 0.2586, 0.7739, 0.4196], ["Si", 0.4775, 0.9639, 0.4231], ["Si", 0.7781, 0.2759, 0.4218], ["Si", 0.4752, 0.4928, 0.4251], ["Si", 0.7883, 0.7792, 0.4306], ["Si", 0.13, 0.3698, 0.3765], ["Si", 0.3772, 0.1253, 0.3851], ["Si", 0.1207, 0.8865, 0.3794], ["Si", 0.3698, 0.6267, 0.3802], ["Si", 0.625, 0.3849, 0.3845], ["Si", 0.8675, 0.1325, 0.3758], ["Si", 0.6306, 0.8656, 0.3843], ["Si", 0.8731, 0.6316, 0.3818], ["Si", 0.001, 0.2487, 0.3356], ["Si", 0.2534, 0.0058, 0.3386], ["Si", 0.0015, 0.7511, 0.3383], ["Si", 0.2499, 0.5024, 0.3366], ["Si", 0.504, 0.2509, 0.341], ["Si", 0.7433, 0.9972, 0.3382], ["Si", 0.5018, 0.7491, 0.3391], ["Si", 0.7487, 0.504, 0.3392], ["Si", 0.125, 0.125, 0.2954], ["Si", 0.375, 0.375, 0.2954], ["Si", 0.125, 0.625, 0.2954], ["Si", 0.375, 0.875, 0.2954], ["Si", 0.625, 0.125, 0.2954], ["Si", 0.875, 0.375, 0.2954], ["Si", 0.625, 0.625, 0.2954], ["Si", 0.875, 0.875, 0.2954], ["Si", 0.0, 0.0, 0.2532], ["Si", 0.25, 0.25, 0.2532], ["Si", 0.0, 0.5, 0.2532], ["Si", 0.25, 0.75, 0.2532], ["Si", 0.5, 0.0, 0.2532], ["Si", 0.75, 0.25, 0.2532], ["Si", 0.5, 0.5, 0.2532], ["Si", 0.75, 0.75, 0.2532], ["Si", 0.125, 0.375, 0.211], ["Si", 0.375, 0.125, 0.211], ["Si", 0.125, 0.875, 0.211], ["Si", 0.375, 0.625, 0.211], ["Si", 0.625, 0.375, 0.211], ["Si", 0.875, 0.125, 0.211], ["Si", 0.625, 0.875, 0.211], ["Si", 0.875, 0.625, 0.211], ["Si", 0.0, 0.25, 0.1688], ["Si", 0.25, 0.0, 0.1688], ["Si", 0.0, 0.75, 0.1688], ["Si", 0.25, 0.5, 0.1688], ["Si", 0.5, 0.25, 0.1688], ["Si", 0.75, 0.0, 0.1688], ["Si", 0.5, 0.75, 0.1688], ["Si", 0.75, 0.5, 0.1688], ["Si", 0.125, 0.125, 0.1266], ["Si", 0.375, 0.375, 0.1266], ["Si", 0.125, 0.625, 0.1266], ["Si", 0.375, 0.875, 0.1266], ["Si", 0.625, 0.125, 0.1266], ["Si", 0.875, 0.375, 0.1266], ["Si", 0.625, 0.625, 0.1266], ["Si", 0.875, 0.875, 0.1266], ["Si", 0.0023, 0.9954, 0.0814], ["Si", 0.2575, 0.2405, 0.0826], ["Si", 0.9975, 0.4984, 0.0836], ["Si", 0.2476, 0.7493, 0.0856], ["Si", 0.4962, 0.004, 0.0834], ["Si", 0.7512, 0.253, 0.0834], ["Si", 0.5019, 0.4951, 0.0855], ["Si", 0.7542, 0.7506, 0.084], ["Si", 0.1311, 0.3706, 0.0448], ["Si", 0.3695, 0.1094, 0.0335], ["Si", 0.1281, 0.8606, 0.0381], ["Si", 0.3735, 0.6202, 0.0469], ["Si", 0.6258, 0.3799, 0.0402], ["Si", 0.8756, 0.1271, 0.0409], ["Si", 0.6273, 0.8799, 0.0443], ["Si", 0.8686, 0.6207, 0.0393], ["Si", 0.0248, 0.2351, 0.0029], ["Si", 0.2774, 0.9336, 0.9897], ["Si", 0.0276, 0.7033, 0.9977], ["Si", 0.244, 0.5068, 0.0032], ["Si", 0.5267, 0.2277, 0.0002], ["Si", 0.728, 0.022, 0.0005], ["Si", 0.497, 0.7489, 0.0084], ["Si", 0.7035, 0.5444, 0.9958], ["O", 0.0934, 0.0766, 0.6968], ["O", 0.0771, 0.2099, 0.8213], ["O", 0.5943, 0.6493, 0.9866], ["O", 0.7531, 0.5029, 0.951], ["O", 0.1376, 0.602, 0.9871], ["P", 0.9324, 0.2997, 0.9193], ["O", 0.0158, 0.8238, 0.6612], ["O", 0.1814, 0.0526, 0.8668], ["O", 0.796, 0.3862, 0.739], ["O", 0.542, 0.6093, 0.6356], ["O", 0.1527, 0.2539, 0.6507], ["Mg", 0.3476, 0.6309, 0.6222], ["O", 0.5811, 0.5794, 0.7125], ["Mg", 0.8647, 0.7411, 0.5282], ["O", 0.9032, 0.8975, 0.5582], ["O", 0.7819, 0.1329, 0.8301], ["Mg", 0.5397, 0.2822, 0.6623], ["O", 0.4088, 0.8464, 0.6124], ["O", 0.9887, 0.4214, 0.6128], ["Mg", 0.7684, 0.2215, 0.7721], ["O", 0.3868, 0.8105, 0.8425], ["O", 0.4147, 0.6777, 0.5629], ["O", 0.0332, 0.6534, 0.5191], ["Mg", 0.7401, 0.6994, 0.8517], ["Mg", 0.649, 0.3674, 0.9103], ["O", 0.7983, 0.2698, 0.918], ["P", 0.1275, 0.6188, 0.4869], ["O", 0.225, 0.2399, 0.7252], ["O", 0.008, 0.1907, 0.9028], ["O", 0.0192, 0.4391, 0.7677], ["O", 0.243, 0.8343, 0.6829], ["O", 0.7287, 0.8026, 0.9018], ["O", 0.8971, 0.3692, 0.4364], ["P", 0.7142, 0.4606, 0.8244], ["O", 0.9439, 0.2271, 0.748], ["Mg", 0.6936, 0.6654, 0.5989], ["P", 0.3118, 0.3654, 0.7283], ["Mg", 0.0616, 0.2624, 0.5921], ["O", 0.2365, 0.2721, 0.5726], ["O", 0.5619, 0.0778, 0.5397], ["O", 0.9779, 0.7283, 0.9504], ["Mg", 0.1646, 0.5757, 0.7582], ["Mg", 0.4153, 0.5565, 0.5175], ["O", 0.6972, 0.0546, 0.7429], ["O", 0.2918, 0.4597, 0.614], ["O", 0.2359, 0.4666, 0.7073], ["O", 0.883, 0.8977, 0.4336], ["O", 0.0976, 0.5696, 0.8294], ["Mg", 0.711, 0.0974, 0.5082], ["Mg", 0.0658, 0.8548, 0.9182], ["O", 0.5988, 0.4022, 0.804], ["P", 0.6575, 0.1126, 0.8532], ["O", 0.3936, 0.4041, 0.546], ["O", 0.9686, 0.4177, 0.8949], ["Mg", 0.0062, 0.3993, 0.8292], ["P", 0.6748, 0.029, 0.6951], ["O", 0.6935, 0.5021, 0.8699], ["O", 0.5059, 0.5587, 0.4675], ["O", 0.1116, 0.1335, 0.9837], ["Mg", 0.618, 0.9224, 0.7818], ["O", 0.3646, 0.8701, 0.4362], ["O", 0.2759, 0.7217, 0.7827], ["O", 0.1853, 0.7317, 0.4642], ["O", 0.1112, 0.7858, 0.862], ["O", 0.0649, 0.5401, 0.453], ["Mg", 0.8965, 0.5737, 0.9221], ["O", 0.207, 0.2542, 0.4694], ["P", 0.6297, 0.5611, 0.6698], ["P", 0.3776, 0.3553, 0.9318], ["O", 0.9128, 0.9471, 0.8943], ["P", 0.4674, 0.0141, 0.5136], ["Mg", 0.3899, 0.9313, 0.6681], ["Mg", 0.8542, 0.4382, 0.6521], ["Mg", 0.2053, 0.3605, 0.5187], ["Mg", 0.176, 0.0876, 0.4927], ["O", 0.5749, 0.0355, 0.8261], ["O", 0.0876, 0.0333, 0.54], ["O", 0.8623, 0.8308, 0.7426], ["Mg", 0.8515, 0.782, 0.6863], ["O", 0.5136, 0.7676, 0.7789], ["O", 0.2208, 0.0527, 0.7935], ["O", 0.0241, 0.3453, 0.5302], ["O", 0.9719, 0.3289, 0.9653], ["O", 0.376, 0.3805, 0.4327], ["O", 0.5412, 0.991, 0.471], ["Mg", 0.4173, 0.3906, 0.8287], ["O", 0.2076, 0.9419, 0.9448], ["O", 0.2907, 0.2509, 0.9276], ["O", 0.3971, 0.8375, 0.9828], ["O", 0.7692, 0.7364, 0.4768], ["O", 0.656, 0.1509, 0.6729], ["O", 0.3064, 0.2363, 0.8371], ["O", 0.7303, 0.5875, 0.8021], ["Mg", 0.2343, 0.8949, 0.8304], ["Mg", 0.9558, 0.4954, 0.5591], ["Mg", 0.9515, 0.0889, 0.8526], ["O", 0.4319, 0.8848, 0.5332], ["O", 0.5627, 0.9429, 0.6922], ["O", 0.6682, 0.4274, 0.6586], ["Mg", 0.5721, 0.5809, 0.7713], ["O", 0.9661, 0.975, 0.7949], ["O", 0.3492, 0.0738, 0.5029], ["P", 0.4721, 0.8047, 0.5729], ["O", 0.8718, 0.112, 0.5325], ["O", 0.7919, 0.9623, 0.676], ["O", 0.3206, 0.4014, 0.7735], ["O", 0.7757, 0.8485, 0.8133], ["P", 0.2055, 0.146, 0.8302], ["O", 0.3222, 0.4554, 0.9618], ["O", 0.0878, 0.6825, 0.7156], ["O", 0.3142, 0.0941, 0.6708], ["O", 0.5007, 0.3084, 0.9552], ["O", 0.7585, 0.2117, 0.4665], ["O", 0.7555, 0.6355, 0.661], ["O", 0.6276, 0.1248, 0.9846], ["O", 0.9698, 0.0857, 0.6025], ["O", 0.4303, 0.3337, 0.7069], ["O", 0.4397, 0.5887, 0.8161], ["P", 0.3468, 0.3519, 0.5879], ["P", 0.4002, 0.7222, 0.8061], ["P", 0.0315, 0.6859, 0.8416], ["O", 0.5998, 0.227, 0.8701], ["P", 0.781, 0.927, 0.911], ["O", 0.1722, 0.6505, 0.6439], ["Mg", 0.1329, 0.4536, 0.654], ["O", 0.6953, 0.0307, 0.8936], ["O", 0.917, 0.6607, 0.8677], ["O", 0.9833, 0.7448, 0.7995], ["O", 0.2314, 0.5417, 0.5048], ["O", 0.6104, 0.8033, 0.5739], ["Mg", 0.1708, 0.1198, 0.9273], ["Mg", 0.0702, 0.1046, 0.7596], ["P", 0.1996, 0.1629, 0.6825], ["P", 0.1335, 0.7489, 0.6769], ["P", 0.9588, 0.0253, 0.5582], ["Mg", 0.9423, 0.2358, 0.4902], ["O", 0.028, 0.088, 0.4572], ["O", 0.4298, 0.4136, 0.8932], ["O", 0.4447, 0.2848, 0.6117], ["O", 0.8244, 0.3748, 0.8212], ["Mg", 0.9685, 0.0022, 0.6571], ["O", 0.8217, 0.6087, 0.5658], ["O", 0.7847, 0.9522, 0.9585], ["P", 0.9351, 0.3681, 0.7372], ["P", 0.893, 0.8563, 0.7867], ["O", 0.979, 0.4021, 0.6933]]}, "structure_after_r2scan": {"lattice_angstrom": [[10.88, 0.0, 0.0], [0.0, 10.88, 0.0], [0.0, 0.0, 32.223]], "sites_fractional": [["Si", 0.9781, 0.0059, 0.4197], ["Si", 0.2737, 0.28, 0.4231], ["Si", 0.9906, 0.4775, 0.4144], ["Si", 0.2618, 0.7764, 0.4183], ["Si", 0.4789, 0.9656, 0.4233], ["Si", 0.7801, 0.2795, 0.4214], ["Si", 0.4773, 0.4952, 0.4237], ["Si", 0.79, 0.7771, 0.4305], ["Si", 0.1323, 0.3692, 0.3761], ["Si", 0.3803, 0.126, 0.3847], ["Si", 0.1218, 0.8896, 0.3798], ["Si", 0.3698, 0.6274, 0.3794], ["Si", 0.6266, 0.3867, 0.3841], ["Si", 0.8685, 0.1339, 0.3763], ["Si", 0.6324, 0.866, 0.3851], ["Si", 0.8768, 0.6321, 0.3822], ["Si", 0.0015, 0.2491, 0.3355], ["Si", 0.2547, 0.0066, 0.3383], ["Si", 0.0031, 0.7526, 0.3383], ["Si", 0.2504, 0.5027, 0.3361], ["Si", 0.5058, 0.2522, 0.3404], ["Si", 0.7445, 0.9978, 0.3383], ["Si", 0.5026, 0.7507, 0.3389], ["Si", 0.7514, 0.5051, 0.3389], ["Si", 0.125, 0.125, 0.2954], ["Si", 0.375, 0.375, 0.2954], ["Si", 0.125, 0.625, 0.2954], ["Si", 0.375, 0.875, 0.2954], ["Si", 0.625, 0.125, 0.2954], ["Si", 0.875, 0.375, 0.2954], ["Si", 0.625, 0.625, 0.2954], ["Si", 0.875, 0.875, 0.2954], ["Si", 0.0, 0.0, 0.2532], ["Si", 0.25, 0.25, 0.2532], ["Si", 0.0, 0.5, 0.2532], ["Si", 0.25, 0.75, 0.2532], ["Si", 0.5, 0.0, 0.2532], ["Si", 0.75, 0.25, 0.2532], ["Si", 0.5, 0.5, 0.2532], ["Si", 0.75, 0.75, 0.2532], ["Si", 0.125, 0.375, 0.211], ["Si", 0.375, 0.125, 0.211], ["Si", 0.125, 0.875, 0.211], ["Si", 0.375, 0.625, 0.211], ["Si", 0.625, 0.375, 0.211], ["Si", 0.875, 0.125, 0.211], ["Si", 0.625, 0.875, 0.211], ["Si", 0.875, 0.625, 0.211], ["Si", 0.0, 0.25, 0.1688], ["Si", 0.25, 0.0, 0.1688], ["Si", 0.0, 0.75, 0.1688], ["Si", 0.25, 0.5, 0.1688], ["Si", 0.5, 0.25, 0.1688], ["Si", 0.75, 0.0, 0.1688], ["Si", 0.5, 0.75, 0.1688], ["Si", 0.75, 0.5, 0.1688], ["Si", 0.125, 0.125, 0.1266], ["Si", 0.375, 0.375, 0.1266], ["Si", 0.125, 0.625, 0.1266], ["Si", 0.375, 0.875, 0.1266], ["Si", 0.625, 0.125, 0.1266], ["Si", 0.875, 0.375, 0.1266], ["Si", 0.625, 0.625, 0.1266], ["Si", 0.875, 0.875, 0.1266], ["Si", 0.0012, 0.997, 0.0815], ["Si", 0.2558, 0.2418, 0.0826], ["Si", 0.9968, 0.4999, 0.0838], ["Si", 0.2454, 0.751, 0.0858], ["Si", 0.4954, 0.0052, 0.0834], ["Si", 0.7499, 0.2537, 0.0836], ["Si", 0.5007, 0.4964, 0.0858], ["Si", 0.7534, 0.7517, 0.084], ["Si", 0.1306, 0.3739, 0.0447], ["Si", 0.3669, 0.1108, 0.0333], ["Si", 0.1254, 0.863, 0.038], ["Si", 0.372, 0.6225, 0.0477], ["Si", 0.6246, 0.3819, 0.0406], ["Si", 0.8738, 0.1282, 0.0409], ["Si", 0.6265, 0.8812, 0.0443], ["Si", 0.8669, 0.6211, 0.0393], ["Si", 0.0204, 0.2403, 0.0034], ["Si", 0.2762, 0.9359, 0.9905], ["Si", 0.0253, 0.7052, 0.9981], ["Si", 0.2434, 0.5122, 0.0037], ["Si", 0.5244, 0.2299, 0.0015], ["Si", 0.7248, 0.0248, 0.0007], ["Si", 0.4944, 0.751, 0.0091], ["Si", 0.7005, 0.5457, 0.9961], ["O", 0.1007, 0.0788, 0.6967], ["O", 0.0809, 0.226, 0.8231], ["O", 0.5916, 0.6512, 0.9875], ["O", 0.7469, 0.5079, 0.9504], ["O", 0.1367, 0.6059, 0.9868], ["P", 0.9299, 0.3096, 0.9195], ["O", 0.0366, 0.8247, 0.658], ["O", 0.19, 0.0725, 0.8689], ["O", 0.8126, 0.4017, 0.7378], ["O", 0.5744, 0.6159, 0.6362], ["O", 0.167, 0.2484, 0.6476], ["Mg", 0.374, 0.6309, 0.6216], ["O", 0.6038, 0.5733, 0.712], ["Mg", 0.878, 0.7456, 0.527], ["O", 0.9278, 0.9057, 0.5535], ["O", 0.783, 0.1444, 0.8293], ["Mg", 0.5505, 0.2873, 0.6582], ["O", 0.4295, 0.8425, 0.6153], ["O", 0.0095, 0.4202, 0.6102], ["Mg", 0.7781, 0.2387, 0.7722], ["O", 0.3709, 0.808, 0.8347], ["O", 0.4408, 0.6787, 0.564], ["O", 0.0433, 0.6536, 0.5183], ["Mg", 0.744, 0.7183, 0.847], ["Mg", 0.6458, 0.3756, 0.9087], ["O", 0.7962, 0.2784, 0.9161], ["P", 0.1365, 0.619, 0.4857], ["O", 0.238, 0.24, 0.7227], ["O", 0.0079, 0.2018, 0.9034], ["O", 0.034, 0.451, 0.7666], ["O", 0.2602, 0.8294, 0.6857], ["O", 0.7266, 0.8143, 0.8982], ["O", 0.899, 0.3724, 0.436], ["P", 0.7254, 0.4698, 0.8235], ["O", 0.9572, 0.2392, 0.7481], ["Mg", 0.7198, 0.6823, 0.6018], ["P", 0.3265, 0.364, 0.7253], ["Mg", 0.0767, 0.2573, 0.5867], ["O", 0.2507, 0.2849, 0.5684], ["O", 0.5501, 0.091, 0.5399], ["O", 0.9741, 0.7335, 0.951], ["Mg", 0.1782, 0.5692, 0.752], ["Mg", 0.4288, 0.5643, 0.516], ["O", 0.7137, 0.0805, 0.743], ["O", 0.3148, 0.462, 0.6127], ["O", 0.2504, 0.4647, 0.7037], ["O", 0.883, 0.8969, 0.4333], ["O", 0.1024, 0.5832, 0.8329], ["Mg", 0.699, 0.1109, 0.5085], ["Mg", 0.0593, 0.8647, 0.9207], ["O", 0.613, 0.4084, 0.8022], ["P", 0.6564, 0.1199, 0.8502], ["O", 0.4184, 0.4111, 0.5441], ["O", 0.9677, 0.429, 0.8963], ["Mg", 0.016, 0.4142, 0.8304], ["P", 0.6835, 0.0385, 0.6973], ["O", 0.7012, 0.5089, 0.8687], ["O", 0.514, 0.5641, 0.4652], ["O", 0.1089, 0.1398, 0.9843], ["Mg", 0.6115, 0.9341, 0.7731], ["O", 0.3683, 0.8696, 0.4363], ["O", 0.2932, 0.6962, 0.7716], ["O", 0.1889, 0.7334, 0.4629], ["O", 0.1121, 0.8019, 0.8642], ["O", 0.0746, 0.5352, 0.4531], ["Mg", 0.8858, 0.5848, 0.9205], ["O", 0.2114, 0.2509, 0.4678], ["P", 0.6569, 0.5569, 0.6699], ["P", 0.3805, 0.3643, 0.9329], ["O", 0.9101, 0.9605, 0.8943], ["P", 0.463, 0.0157, 0.5145], ["Mg", 0.4081, 0.9292, 0.6715], ["Mg", 0.8743, 0.4395, 0.6486], ["Mg", 0.2082, 0.3649, 0.5145], ["Mg", 0.1705, 0.0916, 0.4933], ["O", 0.5791, 0.039, 0.8225], ["O", 0.0785, 0.0894, 0.5449], ["O", 0.8994, 0.8518, 0.739], ["Mg", 0.9159, 0.7316, 0.6957], ["O", 0.5201, 0.7674, 0.777], ["O", 0.2274, 0.0697, 0.7958], ["O", 0.0291, 0.3501, 0.5277], ["O", 0.9646, 0.334, 0.9662], ["O", 0.3773, 0.3842, 0.4339], ["O", 0.5381, 0.9968, 0.472], ["Mg", 0.4291, 0.3986, 0.8284], ["O", 0.2071, 0.9495, 0.9452], ["O", 0.2881, 0.2653, 0.9276], ["O", 0.3946, 0.8388, 0.983], ["O", 0.7764, 0.7345, 0.4773], ["O", 0.6421, 0.1453, 0.6708], ["O", 0.3089, 0.2571, 0.838], ["O", 0.7401, 0.5965, 0.8009], ["Mg", 0.2383, 0.9187, 0.8374], ["Mg", 0.9699, 0.5005, 0.5574], ["Mg", 0.9504, 0.1041, 0.8527], ["O", 0.4441, 0.8852, 0.5357], ["O", 0.5736, 0.9459, 0.7052], ["O", 0.687, 0.423, 0.6565], ["Mg", 0.5816, 0.5828, 0.77], ["O", 0.9764, 0.9908, 0.7968], ["O", 0.3377, 0.0587, 0.5048], ["P", 0.4921, 0.8076, 0.5746], ["O", 0.8552, 0.1196, 0.5364], ["O", 0.7941, 0.9744, 0.6771], ["O", 0.3363, 0.4005, 0.7703], ["O", 0.7834, 0.8586, 0.8064], ["P", 0.2098, 0.1652, 0.8317], ["O", 0.3264, 0.4663, 0.9624], ["O", 0.0903, 0.675, 0.7093], ["O", 0.3223, 0.0864, 0.6705], ["O", 0.499, 0.3106, 0.9566], ["O", 0.7589, 0.2175, 0.4667], ["O", 0.7888, 0.6231, 0.664], ["O", 0.6254, 0.1282, 0.9851], ["O", 0.955, 0.0837, 0.6064], ["O", 0.4442, 0.3334, 0.7036], ["O", 0.45, 0.5902, 0.816], ["P", 0.3654, 0.3565, 0.5842], ["P", 0.4022, 0.7171, 0.8005], ["P", 0.0358, 0.7004, 0.8428], ["O", 0.5949, 0.2339, 0.8664], ["P", 0.7768, 0.9383, 0.9094], ["O", 0.1968, 0.6542, 0.6409], ["Mg", 0.1534, 0.4468, 0.6497], ["O", 0.6912, 0.0415, 0.8919], ["O", 0.9168, 0.6772, 0.8669], ["O", 0.9954, 0.7593, 0.7996], ["O", 0.243, 0.5458, 0.5041], ["O", 0.6301, 0.8149, 0.5754], ["Mg", 0.1718, 0.1317, 0.9288], ["Mg", 0.0811, 0.1149, 0.7593], ["P", 0.2093, 0.1593, 0.6807], ["P", 0.1527, 0.7497, 0.6732], ["P", 0.9523, 0.0408, 0.5604], ["Mg", 0.9388, 0.2353, 0.4916], ["O", 0.0214, 0.0836, 0.46], ["O", 0.4397, 0.4216, 0.895], ["O", 0.4577, 0.2813, 0.6079], ["O", 0.8371, 0.3858, 0.82], ["Mg", 0.9665, 0.9974, 0.66], ["O", 0.8409, 0.6179, 0.5678], ["O", 0.7765, 0.9578, 0.9571], ["P", 0.9504, 0.3784, 0.736], ["P", 0.9079, 0.8721, 0.7848], ["O", 0.9957, 0.4082, 0.6919]]}, "definitions": "The barrier for holes is the channel's valence edge less the insulator's, and that for electrons is the insulator's conduction edge less the channel's. By our own rule, the glass's valence edge passes over one filled level for every 20 anions, which in oxides usually puts it 0.2 to 0.7 eV under the highest, and with nitrogen can put it further. Its conduction edge passes over up to as many empty levels that are spread over fewer than ten atoms.", "run_times": ["r²SCAN and HSE06 on the channel's crystal in our DFT code (8 atoms): 26 s on 16 vCPUs (Intel Xeon).", "melt, quench and vibrations of the glass with PET-MAD, 6 runs (117 atoms): 2,552 to 2,746 s each on 4 vCPUs (AMD EPYC).", "r²SCAN relaxation of the glass in our DFT code, 6 runs (117 atoms): 123 to 1,277 s each on 16 vCPUs (AMD EPYC, Intel Xeon).", "levels of the glass in our DFT code, once with HSE06 and twice with dielectric-dependent PBE0, 6 runs (117 atoms): 252 to 378 s each on 16 vCPUs (AMD EPYC, Intel Xeon).", "melt and quench of the insulator on the channel with PET-MAD, 10 runs (234 atoms): 1,162 to 1,395 s each on 16 vCPUs (AMD EPYC, Intel Xeon).", "r²SCAN relaxation of the stack in our DFT code, 10 runs (234 atoms): 150 to 381 s each on 16 vCPUs (Intel Xeon)."]}